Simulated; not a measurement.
{"reaction": "[ZnH(OH)]2 → 2 ZnH(OH)", "what": "Splitting the dimer of hydrido(hydroxo)zinc, in the gas", "ligands": {"OH": "hydroxo"}, "about": "Each species is calculated as one uncharged molecule in vacuum, in its lowest form found, whatever its form in a real solid, liquid or vapour. Molecules are chosen to fill series, and some have never been made.", "series": ["Splitting the dimer of Zn(OH)Z, in the gas", "Splitting the dimer of ZnHZ, in the gas"], "method": {"program": "The DFT code, in Gaussian basis sets, with all electrons and scalar relativity (X2C).", "structures": "Shapes, conformers and spins were searched with the learned potential OrbMol-v2. The lowest few of each spin were then relaxed in PBE0-D3(BJ), which also gave the harmonic vibrations. That used x2c-TZVPPall on C and H, and the energies' basis on other atoms.", "energies": "Single points on those structures, each with a search for lower electronic states, in x2c-TZVPPall (quadruple zeta from K on) with added diffuse functions, and with no counterpoise correction. Open shells are unrestricted, and so is a singlet where that lowers it. Each species has the spin that is lowest in ωB97M-V, which is the main method. ωB97M(2) is a double hybrid.", "CCSD(T)": "On restricted Hartree–Fock orbitals, in x2c-TZVPPall, plus MP2's change on going to x2c-QZVPPall with added diffuse functions. Hf to Hg instead have cc-pwCVTZ-PP and cc-pwCVQZ-PP, with core potentials. The valence is correlated, with any shells just under it, and the rest is frozen. It isn't extrapolated to a complete basis.", "thermal_terms": "An ideal gas at 1 bar, of rigid rotors with PBE0-D3(BJ)'s unscaled harmonic vibrations. The entropy of modes under about 100 cm⁻¹ is damped by Grimme's formula. Only one conformer counts, so entropies and free energies of floppy molecules are rough. All the methods share these terms, and the spin–orbit shift.", "charges_and_bond_orders": "Intrinsic charges and spin populations come from the DFT code's own form of intrinsic atomic orbitals, and bond orders are Wiberg–Mayer indices in similar orbitals.", "spin_orbit_coupling": "Only degenerate radicals' first-order lowering is counted, from their PBE0 orbitals, or for a free atom from the DFT code's built-in PBE atom."}, "check_against_measurements": "This reaction counts as unchecked, as the check had too few cases like it. On 20 measured enthalpies of splitting dimers (halides of Li, Na, K, Al, Ga, In, Sn and Fe, and Al2Me6), ωB97M-V is off by a mean of 5 kJ/mol (3.1%), and passes the marks that were set beforehand.", "check_of_the_search": "Of 139 random reactions that were searched again, with 2.5 times the effort and other random starts, 0 of 263 species and 2 of 32 saddles came out over 4 kJ/mol lower. The largest fall in a barrier was 41 kJ/mol (13%). The reaction enthalpies moved by a mean of 0.1 kJ/mol (0.04%). That leaves out 1 whose repeat hadn't ended.", "products_less_reactants": {"enthalpy_at_298_K_kJ_per_mol": {"ωB97M-V": 153.3, "PBE0-D3(BJ)": 147.5, "r²SCAN-D4": 153.3, "ωB97M(2)": 154.5, "CCSD(T)": 169.5}, "agreement": "The 5 values agree on its sign. They span 22 kJ/mol, or 14% of ωB97M-V's.", "its_parts_kJ_per_mol": {"ωB97M-V electronic energy": 158.2, "spin–orbit shift": 0.0, "PBE0-D3(BJ) zero-point energy": -5.9, "heating to 298 K": 0.9}, "PBE0-D3(BJ)_entropy_at_298_K_J_per_mol_K": 157, "ωB97M-V_Gibbs_energy_at_1_bar_kJ_per_mol": {"298 K": 106, "500 K": 74, "700 K": 44}, "D3(BJ)_dispersion's_part_of_PBE0's_value_kJ_per_mol": 7.1}, "ceilings_on_the_rate": {"method": "A rough ceiling, as no path was searched: the equilibrium constant, times the rate at which the two products would rejoin if every collision of hard spheres 5 Å across did so, and at most kT/h. A barrier to rejoining, a change of spin or the need to line up makes the real rate lower, perhaps by powers of ten. It's the forward rate alone, in the high-pressure limit, so a small molecule at a reactor's pressure can be far slower, and a surface far faster. The rates aren't checked against measurements, and an error of 10 kJ/mol changes one 8-fold at 300 °C. The methods share their entropies, whose error can be tenfold too, and isn't in the spread.", "200 °C": {"log10_of_the_rate_per_s": {"ωB97M-V": 0.8, "PBE0-D3(BJ)": 1.4, "r²SCAN-D4": 0.8, "ωB97M(2)": 0.7, "CCSD(T)": -1.0}, "spread_across_methods_in_powers_of_ten": 2.4, "in_ωB97M-V": {"set_by": "the products' parting", "ΔH_kJ_per_mol": 151, "log10_of_the_prefactor_of_exp(−ΔH/RT)_per_s": 17.4}}, "300 °C": {"log10_of_the_rate_per_s": {"ωB97M-V": 3.7, "PBE0-D3(BJ)": 4.2, "r²SCAN-D4": 3.7, "ωB97M(2)": 3.6, "CCSD(T)": 2.2}, "spread_across_methods_in_powers_of_ten": 2.0, "in_ωB97M-V": {"set_by": "the products' parting", "ΔH_kJ_per_mol": 149, "log10_of_the_prefactor_of_exp(−ΔH/RT)_per_s": 17.2}}, "400 °C": {"log10_of_the_rate_per_s": {"ωB97M-V": 5.7, "PBE0-D3(BJ)": 6.1, "r²SCAN-D4": 5.7, "ωB97M(2)": 5.6, "CCSD(T)": 4.4}, "spread_across_methods_in_powers_of_ten": 1.7, "in_ωB97M-V": {"set_by": "the products' parting", "ΔH_kJ_per_mol": 147, "log10_of_the_prefactor_of_exp(−ΔH/RT)_per_s": 17.1}}}, "species": [{"species": "[ZnH(OH)]2", "name": "hydrido(hydroxo)zinc dimer", "formula": "H4O2Zn2", "spin": "singlet", "starts_relaxed": {"by the learned potential": 64, "by DFT, until clearly higher": 3}, "in_PBE0-D3(BJ)": {"bonds_to_the_centre": [{"ligand": "H", "count": 2, "distances_Å": {"Zn–H": 1.516}, "bond_order": 0.67, "relaxed_force_constant_N_per_m": 225, "ligand's_intrinsic_charge_e": -0.47}, {"ligand": "OH", "count": 2, "binds": "bridging", "distances_Å": {"Zn–O": [1.937, 1.937]}, "sum_of_those_bonds'_orders": 0.4, "ligand's_intrinsic_charge_e": -0.79}], "angles_degrees": {"H–Zn–O": [141], "O–Zn–O": [79]}, "distance_between_the_centres_Å": 2.99, "bond_order_between_the_centres": 0.0, "centre's_charge_e": {"intrinsic": 1.26, "Bader": 1.02}, "dipole_moment_D": 0.01, "highest_filled_level_eV": -7.89, "orbital_gap_eV": 7.3, "zero_point_energy_kJ_per_mol": 106.3, "entropy_at_298_K_J_per_mol_K": 345, "strongest_harmonic_infrared_bands_[cm⁻¹,km/mol]": [[308, 190], [446, 330], [814, 183], [1962, 246], [3981, 137]], "atoms_Å": "Zn 0.000 0.000 0.000; H 0.087 1.441 0.463; O -1.232 -1.495 -0.014; H -2.120 -1.551 0.326; Zn -0.175 -2.838 -0.924; H -0.265 -4.277 -1.396; O 1.060 -1.346 -0.904; H 1.946 -1.288 -1.251"}}, {"species": "ZnH(OH)", "name": "hydrido(hydroxo)zinc", "formula": "H2OZn", "spin": "singlet", "starts_relaxed": {"by the learned potential": 24, "by DFT, until clearly higher": 3}, "in_PBE0-D3(BJ)": {"bonds_to_the_centre": [{"ligand": "H", "count": 1, "distances_Å": {"Zn–H": 1.496}, "bond_order": 0.68, "relaxed_force_constant_N_per_m": 244, "ligand's_intrinsic_charge_e": -0.44}, {"ligand": "OH", "count": 1, "distances_Å": {"Zn–O": 1.765}, "bond_order": 0.4, "relaxed_force_constant_N_per_m": 359, "ligand's_intrinsic_charge_e": -0.76}], "angles_degrees": {"H–Zn–O": [176]}, "centre's_charge_e": {"intrinsic": 1.2, "Bader": 0.94}, "dipole_moment_D": 1.47, "highest_filled_level_eV": -8.3, "orbital_gap_eV": 7.69, "zero_point_energy_kJ_per_mol": 50.2, "entropy_at_298_K_J_per_mol_K": 251, "strongest_harmonic_infrared_bands_[cm⁻¹,km/mol]": [[486, 65], [500, 57], [683, 96], [744, 53], [2044, 79]], "atoms_Å": "Zn 0.000 0.000 0.000; H -0.457 0.548 -1.314; O 0.541 -0.758 1.499; H 0.675 -0.186 2.254"}}], "notes_on_the_results": {"remarks": ["The dimer is bridged by 2 OH."]}, "run_times": ["search over shapes, conformers and spins, with the learned potential OrbMol-v2, 2 runs (4 to 8 atoms): 22 to 85 s each on 4 vCPUs (AMD EPYC).", "PBE0-D3(BJ) relaxations and vibrations, in the DFT code, 2 runs (4 to 8 atoms): 68 to 331 s each on 4 vCPUs (AMD EPYC).", "single points in four functionals, with PBE0's charges and bond orders, in the DFT code, 2 runs (4 to 8 atoms): 28 to 94 s each on 4 vCPUs (AMD EPYC).", "CCSD(T) in a triple-zeta basis, and MP2 in a quadruple-zeta one, in the DFT code (8 atoms): 115 s on 8 vCPUs (AMD EPYC).", "CCSD(T) in a triple-zeta basis, and MP2 in a quadruple-zeta one, in the DFT code (4 atoms): 15 s on 4 vCPUs (AMD EPYC)."]}